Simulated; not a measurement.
{"pair": "Ar–Zn", "atomic_numbers": [18, 30], "series": ["Short-range repulsion between Ar and another atom", "Short-range repulsion between Zn and another atom"], "about": "The energy of two neutral atoms as they're pushed together, over that of the separate atoms in the same method. It sets how an ion scatters and slows in plasma etching, sputtering and implantation. Each value is that of the lowest electronic state found with the nuclei at rest. A real collision can be too fast to stay in that state, and can eject electrons, and in a solid the neighbours change the last few eV.", "method": "All-electron calculations in PySCF, spin-unrestricted, with scalar relativity (spin-free X2C), Gaussian nuclei, density fitting and no spin–orbit coupling. The basis is Dyall's uncontracted all-electron triple-zeta one, to which we added even-tempered diffuse functions, and d and f functions in its gaps. It has no counterpoise correction. Of the functionals, r²SCAN is the main one, and only ωB97M-V has a term for dispersion.", "search": "At each distance r²SCAN searched the spins and the numbers of filled σ, π, δ and φ orbitals, in the like double-zeta basis, with real orbitals and the symmetry C2v. It moved one electron at a time, tried the neighbouring distances' configurations and orbitals, and tried opposite spins on the two atoms. The other methods ranked up to twelve of its configurations within 2 eV of its lowest, in that basis. Its own lowest few and each of theirs were then run in the triple-zeta basis, where each method gives its lowest. They all start from r²SCAN's orbitals, so they can miss a state that it puts higher or lacks, as where Hartree–Fock would part the two spins further, or slide into another of the same symmetry. No solution's stability was tested, so one may be a saddle point, and too high. For each free atom, up to eight within 2 eV were run in every method. A d-block atom was also run from every high-spin filling of its s and d orbitals, and of their hybrids. Under about 100 eV, Hartree–Fock then made a like search of its own for the pair, and gives the lower of its two results. MP2 and CCSD(T) weren't run on that search's states.", "correlated_methods": "CCSD(T) is unrestricted MP2 in the triple-zeta basis, plus the difference between CCSD(T) and MP2 in the double-zeta one, without its highest empty orbitals. For the pair it's the lowest over the configurations that are lowest in r²SCAN, ωB97M-V or MP2. A run with an amplitude over 0.6 has broken down, and isn't counted, for the pair or for an atom. CCSD(T) also needs the same Hartree–Fock determinant in both bases. So under 100 eV it isn't given where a jump in the difference between their MP2 correlation energies suggests otherwise, as at about 0.2% of points. MP2 and CCSD(T) correlate the outer 36 of the 48 electrons, and are given only at distances where a gap still lies between those and the rest. In MP2 tests of four heavy pairs that freeze shallow shells, that raised the repulsion by up to 4% at 20 to 110 eV, and by up to 16% at a few eV.", "formulas": "ZBL, Kr–C and Molière aren't calculations of this pair. They're the general screened Coulomb formulas that simulators of sputtering and implantation use, with the last two on Firsov's screening length, as in SDTrimSP's manual (Mutzke et al., report IPP 2019-02).", "numerical_checks": "A sample of 89 pairs was searched again, about twice as widely. Atoms with open d shells are the hardest to search, and there is one such atom in 39 of those pairs, and two in 14. Of the sample's 1845 distances, the second search was over 0.05 eV lower at 5 (at worst by 0.08 eV, for Mg–La at 2.2 Å, or 4% of its energy of 2.11 eV), and the first at 4 (at worst by 0.12 eV, for Br–Zr at 2 Å, or 7.1% of its energy of -1.67 eV). At 24 test geometries of 12 pairs, a much finer grid, exact integrals on the same density, and dropping fewer nearly dependent functions each moved r²SCAN's repulsion by at most 0.004 eV, and at most 0.7%.", "lab_check": "This sort of pair hasn't been checked against measurements, which we have only for pairs of noble gases. Pairs of noble gases missed our check against 26 curves of 14 pairs, which were fitted to the scattering of fast beams between 1954 and 1974, and mostly come from one review (Leonas, Sov. Phys. Usp. 15, 266 (1973)). At the middles of those curves, from 0.4 to 78 eV, r²SCAN's closest approach is off by a mean 5.4% (the mark was 5%, the signed mean is +3.7% and the worst 13%), CCSD(T)'s by 5.4% and the ZBL formula's by 9.7%. In its changes between pairs, of a mean 0.61 Å, r²SCAN is off by 21% (the mark was a third), with the right sign in 219 of the 222 over 0.1 Å.", "free_atoms_in_r²SCAN": {"Ar": {"spin": 0, "highest_filled_level_eV": -10.71}, "Zn": {"spin": 0, "highest_filled_level_eV": -6.22}}, "energies_eV": [{"distance_Å": 0.2, "r²SCAN": 10133.7, "LDA": 10115.1, "PBE0": 10129.6, "ωB97M-V": 10134.7, "Hartree–Fock": 10139.0, "MP2": 10137.2, "CCSD(T)": 10136.3, "ZBL": 9910.0, "Kr–C": 9978.3, "Molière": 9668.0}, {"distance_Å": 0.25, "r²SCAN": 6263.7, "LDA": 6247.8, "PBE0": 6261.0, "ωB97M-V": 6265.1, "Hartree–Fock": 6271.9, "MP2": 6267.5, "CCSD(T)": 6267.2, "ZBL": 6140.2, "Kr–C": 6256.1, "Molière": 6176.8}, {"distance_Å": 0.3, "r²SCAN": 4031.0, "LDA": 4018.6, "PBE0": 4028.9, "ωB97M-V": 4032.3, "Hartree–Fock": 4035.1, "MP2": 4033.3, "CCSD(T)": 4032.6, "ZBL": 4024.7, "Kr–C": 4149.7, "Molière": 4212.6}, {"distance_Å": 0.35, "r²SCAN": 2718.6, "LDA": 2708.3, "PBE0": 2716.9, "ωB97M-V": 2720.0, "Hartree–Fock": 2721.2, "MP2": 2720.5, "CCSD(T)": 2719.6, "ZBL": 2750.4, "Kr–C": 2864.2, "Molière": 3007.8}, {"distance_Å": 0.4, "r²SCAN": 1919.2, "LDA": 1910.8, "PBE0": 1917.9, "ωB97M-V": 1920.7, "Hartree–Fock": 1921.0, "MP2": 1921.3, "CCSD(T)": 1920.3, "ZBL": 1941.8, "Kr–C": 2037.3, "Molière": 2219.5}, {"distance_Å": 0.45, "r²SCAN": 1405.6, "LDA": 1398.6, "PBE0": 1404.7, "ωB97M-V": 1407.1, "Hartree–Fock": 1407.6, "MP2": 1407.7, "CCSD(T)": 1406.9, "ZBL": 1407.5, "Kr–C": 1484.2, "Molière": 1677.8}, {"distance_Å": 0.5, "r²SCAN": 1045.9, "LDA": 1039.7, "PBE0": 1045.5, "ωB97M-V": 1047.5, "Hartree–Fock": 1049.4, "MP2": 1048.1, "CCSD(T)": 1047.8, "ZBL": 1042.4, "Kr–C": 1102.8, "Molière": 1291.4}, {"distance_Å": 0.6, "r²SCAN": 565.6, "LDA": 561.6, "PBE0": 565.6, "ωB97M-V": 567.0, "Hartree–Fock": 567.3, "MP2": 566.7, "CCSD(T)": 566.5, "ZBL": 601.9, "Kr–C": 638.7, "Molière": 794.8}, {"distance_Å": 0.7, "r²SCAN": 317.7, "LDA": 314.5, "PBE0": 317.8, "ωB97M-V": 318.6, "Hartree–Fock": 319.1, "MP2": 318.0, "CCSD(T)": 317.9, "ZBL": 366.0, "Kr–C": 389.0, "Molière": 506.5}, {"distance_Å": 0.8, "r²SCAN": 191.1, "LDA": 188.7, "PBE0": 191.4, "ωB97M-V": 192.0, "Hartree–Fock": 192.7, "MP2": 191.4, "CCSD(T)": 191.5, "ZBL": 231.3, "Kr–C": 246.2, "Molière": 330.4}, {"distance_Å": 0.9, "r²SCAN": 122.0, "LDA": 119.9, "PBE0": 122.3, "ωB97M-V": 122.8, "Hartree–Fock": 123.9, "MP2": 122.2, "CCSD(T)": 122.5, "ZBL": 150.6, "Kr–C": 160.5, "Molière": 219.2}, {"distance_Å": 1.0, "r²SCAN": 80.61, "LDA": 78.84, "PBE0": 80.97, "ωB97M-V": 81.37, "Hartree–Fock": 82.93, "MP2": 80.8, "CCSD(T)": 81.24, "ZBL": 100.5, "Kr–C": 107.1, "Molière": 147.3}, {"distance_Å": 1.1, "r²SCAN": 53.99, "LDA": 52.44, "PBE0": 54.37, "ωB97M-V": 54.71, "Hartree–Fock": 56.47, "MP2": 54.12, "CCSD(T)": 54.67, "ZBL": 68.37, "Kr–C": 72.76, "Molière": 100.1}, {"distance_Å": 1.2, "r²SCAN": 36.25, "LDA": 34.9, "PBE0": 36.64, "ωB97M-V": 36.93, "Hartree–Fock": 38.69, "MP2": 36.34, "CCSD(T)": 36.92, "ZBL": 47.36, "Kr–C": 50.14, "Molière": 68.51}, {"distance_Å": 1.3, "r²SCAN": 24.41, "LDA": 23.25, "PBE0": 24.78, "ωB97M-V": 25.02, "Hartree–Fock": 26.62, "MP2": 24.48, "CCSD(T)": 25.01, "ZBL": 33.32, "Kr–C": 34.95, "Molière": 47.24}, {"distance_Å": 1.4, "r²SCAN": 16.56, "LDA": 15.57, "PBE0": 16.89, "ωB97M-V": 17.08, "Hartree–Fock": 18.45, "MP2": 16.63, "CCSD(T)": 17.08, "ZBL": 23.79, "Kr–C": 24.58, "Molière": 32.77}, {"distance_Å": 1.5, "r²SCAN": 11.37, "LDA": 10.52, "PBE0": 11.66, "ωB97M-V": 11.81, "Hartree–Fock": 12.93, "MP2": 11.46, "CCSD(T)": 11.8, "ZBL": 17.21, "Kr–C": 17.41, "Molière": 22.85}, {"distance_Å": 1.6, "r²SCAN": 7.935, "LDA": 7.211, "PBE0": 8.186, "ωB97M-V": 8.293, "Hartree–Fock": 9.213, "MP2": 8.037, "CCSD(T)": 8.292, "ZBL": 12.6, "Kr–C": 12.41, "Molière": 16.0}, {"distance_Å": 1.8, "r²SCAN": 4.075, "LDA": 3.539, "PBE0": 4.263, "ωB97M-V": 4.32, "Hartree–Fock": 4.955, "MP2": 4.197, "CCSD(T)": 4.336, "ZBL": 6.987, "Kr–C": 6.395, "Molière": 7.938}, {"distance_Å": 2.0, "r²SCAN": 2.225, "LDA": 1.815, "PBE0": 2.367, "ωB97M-V": 2.396, "Hartree–Fock": 2.88, "MP2": 2.343, "CCSD(T)": 2.43, "ZBL": 4.025, "Kr–C": 3.345, "Molière": 3.987}, {"distance_Å": 2.2, "r²SCAN": 1.263, "LDA": 0.938, "PBE0": 1.365, "ωB97M-V": 1.377, "Hartree–Fock": 1.775, "MP2": 1.352, "CCSD(T)": 1.422, "ZBL": 2.394, "Kr–C": 1.769, "Molière": 2.023}, {"distance_Å": 2.4, "r²SCAN": 0.727, "LDA": 0.466, "PBE0": 0.797, "ωB97M-V": 0.796, "Hartree–Fock": 1.128, "MP2": 0.779, "CCSD(T)": 0.844, "ZBL": 1.461, "Kr–C": 0.944, "Molière": 1.035}, {"distance_Å": 2.6, "r²SCAN": 0.416, "LDA": 0.208, "PBE0": 0.462, "ωB97M-V": 0.452, "Hartree–Fock": 0.725, "MP2": 0.438, "CCSD(T)": 0.498, "ZBL": 0.91, "Kr–C": 0.507, "Molière": 0.533}, {"distance_Å": 2.8, "r²SCAN": 0.234, "LDA": 0.07, "PBE0": 0.263, "ωB97M-V": 0.248, "Hartree–Fock": 0.465, "MP2": 0.233, "CCSD(T)": 0.289, "ZBL": 0.577, "Kr–C": 0.274, "Molière": 0.276}, {"distance_Å": 3.0, "r²SCAN": 0.128, "LDA": 0.001, "PBE0": 0.145, "ωB97M-V": 0.128, "Hartree–Fock": 0.296, "MP2": 0.113, "CCSD(T)": 0.164, "ZBL": 0.37, "Kr–C": 0.149, "Molière": 0.144}, {"distance_Å": 3.25, "r²SCAN": 0.056, "LDA": -0.034, "PBE0": 0.064, "ωB97M-V": 0.048, "Hartree–Fock": 0.166, "MP2": 0.034, "CCSD(T)": 0.078, "ZBL": 0.215, "Kr–C": 0.07, "Molière": 0.064}, {"distance_Å": 3.5, "r²SCAN": 0.022, "LDA": -0.041, "PBE0": 0.024, "ωB97M-V": 0.011, "Hartree–Fock": 0.092, "MP2": -0.001, "CCSD(T)": 0.035, "ZBL": 0.127, "Kr–C": 0.033, "Molière": 0.029}], "closest_approach": {"about": "The turning point of a head-on collision with that energy in the centre-of-mass frame, by interpolating each method's energies.", "values": [{"energy_eV": 1, "distance_Å": {"r²SCAN": 2.284, "LDA": 2.181, "PBE0": 2.316, "ωB97M-V": 2.317, "Hartree–Fock": 2.454, "MP2": 2.31, "CCSD(T)": 2.335, "ZBL": 2.56, "Kr–C": 2.382, "Molière": 2.41}, "formulas'_errors_in_%_of_r²SCAN's_distance": {"ZBL": 12.1, "Kr–C": 4.3, "Molière": 5.5}, "of_the_methods_but_Hartree–Fock": {"spread_in_%_of_r²SCAN's_distance": 6.7, "against_ZBL": "all stop the atoms closer together"}}, {"energy_eV": 3, "distance_Å": {"r²SCAN": 1.899, "LDA": 1.849, "PBE0": 1.917, "ωB97M-V": 1.922, "Hartree–Fock": 1.984, "MP2": 1.913, "CCSD(T)": 1.925, "ZBL": 2.112, "Kr–C": 2.034, "Molière": 2.083}, "formulas'_errors_in_%_of_r²SCAN's_distance": {"ZBL": 11.2, "Kr–C": 7.1, "Molière": 9.7}, "of_the_methods_but_Hartree–Fock": {"spread_in_%_of_r²SCAN's_distance": 4.0, "against_ZBL": "all stop the atoms closer together"}}, {"energy_eV": 10, "distance_Å": {"r²SCAN": 1.535, "LDA": 1.513, "PBE0": 1.543, "ωB97M-V": 1.546, "Hartree–Fock": 1.575, "MP2": 1.538, "CCSD(T)": 1.546, "ZBL": 1.677, "Kr–C": 1.665, "Molière": 1.734}, "formulas'_errors_in_%_of_r²SCAN's_distance": {"ZBL": 9.2, "Kr–C": 8.4, "Molière": 12.9}, "of_the_methods_but_Hartree–Fock": {"spread_in_%_of_r²SCAN's_distance": 2.2, "against_ZBL": "all stop the atoms closer together"}}, {"energy_eV": 30, "distance_Å": {"r²SCAN": 1.248, "LDA": 1.237, "PBE0": 1.251, "ωB97M-V": 1.253, "Hartree–Fock": 1.268, "MP2": 1.248, "CCSD(T)": 1.253, "ZBL": 1.331, "Kr–C": 1.343, "Molière": 1.424}, "formulas'_errors_in_%_of_r²SCAN's_distance": {"ZBL": 6.7, "Kr–C": 7.6, "Molière": 14.2}, "of_the_methods_but_Hartree–Fock": {"spread_in_%_of_r²SCAN's_distance": 1.3, "against_ZBL": "all stop the atoms closer together"}}, {"energy_eV": 100, "distance_Å": {"r²SCAN": 0.947, "LDA": 0.943, "PBE0": 0.948, "ωB97M-V": 0.949, "Hartree–Fock": 0.953, "MP2": 0.948, "CCSD(T)": 0.949, "ZBL": 1.001, "Kr–C": 1.017, "Molière": 1.1}, "formulas'_errors_in_%_of_r²SCAN's_distance": {"ZBL": 5.7, "Kr–C": 7.4, "Molière": 16.1}, "of_the_methods_but_Hartree–Fock": {"spread_in_%_of_r²SCAN's_distance": 0.7, "against_ZBL": "all stop the atoms closer together"}}, {"energy_eV": 300, "distance_Å": {"r²SCAN": 0.711, "LDA": 0.709, "PBE0": 0.711, "ωB97M-V": 0.711, "Hartree–Fock": 0.712, "MP2": 0.711, "CCSD(T)": 0.711, "ZBL": 0.742, "Kr–C": 0.756, "Molière": 0.823}, "formulas'_errors_in_%_of_r²SCAN's_distance": {"ZBL": 4.5, "Kr–C": 6.4, "Molière": 15.8}, "of_the_methods_but_Hartree–Fock": {"spread_in_%_of_r²SCAN's_distance": 0.3, "against_ZBL": "all stop the atoms closer together"}}, {"energy_eV": 1000, "distance_Å": {"r²SCAN": 0.507, "LDA": 0.506, "PBE0": 0.507, "ωB97M-V": 0.508, "Hartree–Fock": 0.508, "MP2": 0.508, "CCSD(T)": 0.508, "ZBL": 0.507, "Kr–C": 0.517, "Molière": 0.552}, "formulas'_errors_in_%_of_r²SCAN's_distance": {"ZBL": 0.0, "Kr–C": 1.9, "Molière": 8.7}, "of_the_methods_but_Hartree–Fock": {"spread_in_%_of_r²SCAN's_distance": 0.3, "against_ZBL": "they disagree on the sign"}}, {"energy_eV": 3000, "distance_Å": {"r²SCAN": 0.3369, "LDA": 0.3364, "PBE0": 0.3368, "ωB97M-V": 0.337, "Hartree–Fock": 0.337, "MP2": 0.337, "CCSD(T)": 0.337, "ZBL": 0.3382, "Kr–C": 0.3435, "Molière": 0.3504}, "formulas'_errors_in_%_of_r²SCAN's_distance": {"ZBL": 0.4, "Kr–C": 2.0, "Molière": 4.0}, "of_the_methods_but_Hartree–Fock": {"spread_in_%_of_r²SCAN's_distance": 0.2, "against_ZBL": "all stop the atoms closer together"}}]}, "momentum_transfer_cross_section": {"about": "The classical scattering integral of 1 − cos θ over the impact area, at that energy in the centre-of-mass frame, by our own quadrature. A calculated curve counts only where it's positive, so the pair's attraction is left out. The nuclear stopping is the energy that the moving atom loses to one at rest, integrated over the impact area, and so is that area times half its loss in a head-on collision. It's for the elements' mean masses, and leaves out electronic stopping.", "values": [{"energy_eV": 100, "area_Å²": {"r²SCAN": 3.37, "LDA": 3.33, "PBE0": 3.37, "ωB97M-V": 3.38, "Hartree–Fock": 3.42, "MP2": 3.37, "CCSD(T)": 3.38, "ZBL": 3.76, "Kr–C": 3.88, "Molière": 4.48}, "formulas'_errors_in_%_of_r²SCAN's_area": {"ZBL": 11.7, "Kr–C": 15.3, "Molière": 33.1}, "nuclear_stopping": {"Ar on Zn": {"energy_in_the_laboratory_eV": 161, "eV_Å²": {"r²SCAN": 255.0, "ZBL": 285.0}}, "Zn on Ar": {"energy_in_the_laboratory_eV": 264, "eV_Å²": {"r²SCAN": 418.0, "ZBL": 467.0}}}}, {"energy_eV": 300, "area_Å²": {"r²SCAN": 1.93, "LDA": 1.92, "PBE0": 1.93, "ωB97M-V": 1.94, "Hartree–Fock": 1.94, "MP2": 1.93, "CCSD(T)": 1.93, "ZBL": 2.14, "Kr–C": 2.22, "Molière": 2.63}, "formulas'_errors_in_%_of_r²SCAN's_area": {"ZBL": 10.7, "Kr–C": 14.8, "Molière": 36.0}, "nuclear_stopping": {"Ar on Zn": {"energy_in_the_laboratory_eV": 483, "eV_Å²": {"r²SCAN": 440.0, "ZBL": 487.0}}, "Zn on Ar": {"energy_in_the_laboratory_eV": 791, "eV_Å²": {"r²SCAN": 720.0, "ZBL": 797.0}}}}, {"energy_eV": 1000, "area_Å²": {"r²SCAN": 1.01, "LDA": 1.01, "PBE0": 1.01, "ωB97M-V": 1.01, "Hartree–Fock": 1.01, "MP2": 1.01, "CCSD(T)": 1.01, "ZBL": 1.05, "Kr–C": 1.09, "Molière": 1.27}, "formulas'_errors_in_%_of_r²SCAN's_area": {"ZBL": 3.7, "Kr–C": 7.7, "Molière": 25.9}, "nuclear_stopping": {"Ar on Zn": {"energy_in_the_laboratory_eV": 1611, "eV_Å²": {"r²SCAN": 765.0, "ZBL": 793.0}}, "Zn on Ar": {"energy_in_the_laboratory_eV": 2637, "eV_Å²": {"r²SCAN": 1250.0, "ZBL": 1300.0}}}}, {"energy_eV": 3000, "area_Å²": {"r²SCAN": 0.488, "LDA": 0.487, "PBE0": 0.488, "ωB97M-V": 0.488, "Hartree–Fock": 0.488, "MP2": 0.488, "CCSD(T)": 0.488, "ZBL": 0.491, "Kr–C": 0.509, "Molière": 0.556}, "formulas'_errors_in_%_of_r²SCAN's_area": {"ZBL": 0.5, "Kr–C": 4.3, "Molière": 13.9}, "nuclear_stopping": {"Ar on Zn": {"energy_in_the_laboratory_eV": 4833, "eV_Å²": {"r²SCAN": 1110.0, "ZBL": 1120.0}}, "Zn on Ar": {"energy_in_the_laboratory_eV": 7910, "eV_Å²": {"r²SCAN": 1820.0, "ZBL": 1830.0}}}}]}, "electronic_states": {"about": "In r²SCAN. The screening is the energy as a share of the bare nuclei's repulsion. The spin is the excess of electrons with one spin over those with the other, or 2S. Where S² is well over S(S + 1), the determinant mixes several spin states, and its spin needn't be the true ground state's. Other methods' spins are given where their lowest configuration's differs. A dipole is positive if the second atom's end is. The next configuration's energy is over the lowest's, and is given only where one that was run lies within 1 eV. It has to differ in its numbers of σ, π, δ or φ electrons, or of doubly filled orbitals.", "values": [{"distance_Å": 0.2, "screening": 0.261, "electrons": "21 σ, 20 π, 7 δ", "spin": 2, "S²": 2.01, "highest_filled_level_eV": -4.15, "dipole_D": 0.38, "starts_tried": 22}, {"distance_Å": 0.25, "screening": 0.201, "electrons": "20 σ, 24 π, 4 δ", "spin": 0, "S²": 0.0, "highest_filled_level_eV": -5.16, "dipole_D": -5.03, "starts_tried": 9}, {"distance_Å": 0.3, "screening": 0.156, "electrons": "20 σ, 24 π, 4 δ", "spin": 0, "S²": 0.0, "highest_filled_level_eV": -4.59, "dipole_D": -5.13, "starts_tried": 10}, {"distance_Å": 0.35, "screening": 0.122, "electrons": "20 σ, 24 π, 4 δ", "spin": 0, "S²": 0.0, "highest_filled_level_eV": -4.19, "dipole_D": -5.38, "spin_in_other_methods": {"Hartree–Fock": 2}, "next_configuration_eV": 0.68, "starts_tried": 13}, {"distance_Å": 0.4, "screening": 0.0987, "electrons": "21 σ, 23 π, 4 δ", "spin": 2, "S²": 2.01, "highest_filled_level_eV": -3.68, "dipole_D": -3.72, "next_configuration_eV": 0.3, "starts_tried": 17}, {"distance_Å": 0.45, "screening": 0.0813, "electrons": "22 σ, 22 π, 4 δ", "spin": 2, "S²": 2.02, "highest_filled_level_eV": -4.17, "dipole_D": -3.57, "starts_tried": 17}, {"distance_Å": 0.5, "screening": 0.0673, "electrons": "22 σ, 22 π, 4 δ", "spin": 2, "S²": 2.01, "highest_filled_level_eV": -3.12, "dipole_D": -5.05, "starts_tried": 17}, {"distance_Å": 0.6, "screening": 0.0436, "electrons": "23 σ, 21 π, 4 δ", "spin": 2, "S²": 2.0, "highest_filled_level_eV": -2.66, "dipole_D": -1.35, "next_configuration_eV": 0.54, "starts_tried": 17}, {"distance_Å": 0.7, "screening": 0.0286, "electrons": "24 σ, 20 π, 4 δ", "spin": 0, "S²": 0.0, "highest_filled_level_eV": -3.24, "dipole_D": -0.45, "starts_tried": 9}, {"distance_Å": 0.8, "screening": 0.0197, "electrons": "24 σ, 20 π, 4 δ", "spin": 0, "S²": 0.0, "highest_filled_level_eV": -3.8, "dipole_D": -1.46, "starts_tried": 7}, {"distance_Å": 0.9, "screening": 0.0141, "electrons": "24 σ, 20 π, 4 δ", "spin": 0, "S²": 0.0, "highest_filled_level_eV": -3.99, "dipole_D": -2.29, "starts_tried": 7}, {"distance_Å": 1.0, "screening": 0.0104, "electrons": "24 σ, 20 π, 4 δ", "spin": 0, "S²": 0.0, "highest_filled_level_eV": -4.02, "dipole_D": -3.03, "starts_tried": 7}, {"distance_Å": 1.1, "screening": 0.00764, "electrons": "24 σ, 20 π, 4 δ", "spin": 0, "S²": 0.0, "highest_filled_level_eV": -4.0, "dipole_D": -3.65, "starts_tried": 7}, {"distance_Å": 1.2, "screening": 0.00559, "electrons": "24 σ, 20 π, 4 δ", "spin": 0, "S²": 0.0, "highest_filled_level_eV": -3.97, "dipole_D": -4.13, "starts_tried": 7}, {"distance_Å": 1.3, "screening": 0.00408, "electrons": "24 σ, 20 π, 4 δ", "spin": 0, "S²": 0.0, "highest_filled_level_eV": -3.96, "dipole_D": -4.45, "starts_tried": 7}, {"distance_Å": 1.4, "screening": 0.00298, "electrons": "24 σ, 20 π, 4 δ", "spin": 0, "S²": 0.0, "highest_filled_level_eV": -3.99, "dipole_D": -4.63, "starts_tried": 7}, {"distance_Å": 1.5, "screening": 0.00219, "electrons": "24 σ, 20 π, 4 δ", "spin": 0, "S²": 0.0, "highest_filled_level_eV": -4.05, "dipole_D": -4.68, "starts_tried": 7}, {"distance_Å": 1.6, "screening": 0.00163, "electrons": "24 σ, 20 π, 4 δ", "spin": 0, "S²": 0.0, "highest_filled_level_eV": -4.14, "dipole_D": -4.61, "starts_tried": 7}, {"distance_Å": 1.8, "screening": 0.000943, "electrons": "24 σ, 20 π, 4 δ", "spin": 0, "S²": 0.0, "highest_filled_level_eV": -4.39, "dipole_D": -4.18, "starts_tried": 7}, {"distance_Å": 2.0, "screening": 0.000572, "electrons": "24 σ, 20 π, 4 δ", "spin": 0, "S²": 0.0, "highest_filled_level_eV": -4.72, "dipole_D": -3.51, "starts_tried": 7}, {"distance_Å": 2.2, "screening": 0.000357, "electrons": "24 σ, 20 π, 4 δ", "spin": 0, "S²": 0.0, "highest_filled_level_eV": -5.06, "dipole_D": -2.77, "starts_tried": 5}, {"distance_Å": 2.4, "screening": 0.000224, "electrons": "24 σ, 20 π, 4 δ", "spin": 0, "S²": 0.0, "highest_filled_level_eV": -5.36, "dipole_D": -2.09, "starts_tried": 5}, {"distance_Å": 2.6, "screening": 0.000139, "electrons": "24 σ, 20 π, 4 δ", "spin": 0, "S²": 0.0, "highest_filled_level_eV": -5.61, "dipole_D": -1.51, "starts_tried": 5}, {"distance_Å": 2.8, "screening": 8.43e-05, "electrons": "24 σ, 20 π, 4 δ", "spin": 0, "S²": 0.0, "highest_filled_level_eV": -5.81, "dipole_D": -1.06, "starts_tried": 5}, {"distance_Å": 3.0, "screening": 4.93e-05, "electrons": "24 σ, 20 π, 4 δ", "spin": 0, "S²": 0.0, "highest_filled_level_eV": -5.95, "dipole_D": -0.72, "starts_tried": 5}, {"distance_Å": 3.25, "screening": 2.34e-05, "electrons": "24 σ, 20 π, 4 δ", "spin": 0, "S²": 0.0, "highest_filled_level_eV": -6.06, "dipole_D": -0.43, "starts_tried": 5}, {"distance_Å": 3.5, "screening": 9.69e-06, "electrons": "24 σ, 20 π, 4 δ", "spin": 0, "S²": 0.0, "highest_filled_level_eV": -6.13, "dipole_D": -0.25, "starts_tried": 5}]}, "convergence_with_the_basis": [{"distance_Å": 0.35, "r²SCAN_eV": {"double_zeta": 2753.0, "triple_zeta": 2718.6, "quadruple_zeta": 2716.1}, "triple_over_quadruple_in_%": 0.1}, {"distance_Å": 0.7, "r²SCAN_eV": {"double_zeta": 322.1, "triple_zeta": 317.7, "quadruple_zeta": 317.4}, "triple_over_quadruple_in_%": 0.1}, {"distance_Å": 1.3, "r²SCAN_eV": {"double_zeta": 25.09, "triple_zeta": 24.41, "quadruple_zeta": 24.37}, "triple_over_quadruple_in_%": 0.2}, {"distance_Å": 2.0, "r²SCAN_eV": {"double_zeta": 2.288, "triple_zeta": 2.225, "quadruple_zeta": 2.215}, "triple_over_quadruple_in_%": 0.5}], "against_VASP": {"about": "How close VASP's PAW files can come. These are other runs than those above: r²SCAN without spin and with Fermi smearing of 0.3 eV, for the pair and its atoms, so that both codes treat spin and occupations alike. The values are free energies. VASP had its PBE-made files, a cubic box of 11 Å and the stated cutoff. Its error is against PySCF with all electrons, and includes those of its frozen cores, its overlapping spheres, its cutoff and its box, and that of PySCF's basis. The box's reached 3.5% in tests with Cs, at 3 eV. VASP's error is given as a percentage only where the all-electron repulsion is over 3 eV. A null is a run that didn't converge or finish, as VASP's may not where its spheres overlap far.", "values": [{"distance_Å": 0.8, "all_electrons_eV": 191.1, "VASP_eV": {"Ar and Zn at 400 eV": 191.1, "Ar_GW and Zn_sv_GW at 900 eV": 200.5}, "error_in_%": {"Ar and Zn at 400 eV": 0.0, "Ar_GW and Zn_sv_GW at 900 eV": 4.9}}, {"distance_Å": 0.9, "all_electrons_eV": 122.0, "VASP_eV": {"Ar and Zn at 400 eV": 133.1, "Ar_GW and Zn_sv_GW at 900 eV": 122.6}, "error_in_%": {"Ar and Zn at 400 eV": 9.1, "Ar_GW and Zn_sv_GW at 900 eV": 0.5}}, {"distance_Å": 1.0, "all_electrons_eV": 80.6, "VASP_eV": {"Ar and Zn at 400 eV": 91.53, "Ar_GW and Zn_sv_GW at 900 eV": 79.75}, "error_in_%": {"Ar and Zn at 400 eV": 13.6, "Ar_GW and Zn_sv_GW at 900 eV": -1.1}}, {"distance_Å": 1.1, "all_electrons_eV": 53.98, "VASP_eV": {"Ar and Zn at 400 eV": 61.42, "Ar_GW and Zn_sv_GW at 900 eV": 54.41}, "error_in_%": {"Ar and Zn at 400 eV": 13.8, "Ar_GW and Zn_sv_GW at 900 eV": 0.8}}, {"distance_Å": 1.2, "all_electrons_eV": 36.24, "VASP_eV": {"Ar and Zn at 400 eV": 40.49, "Ar_GW and Zn_sv_GW at 900 eV": 37.5}, "error_in_%": {"Ar and Zn at 400 eV": 11.7, "Ar_GW and Zn_sv_GW at 900 eV": 3.5}}, {"distance_Å": 1.3, "all_electrons_eV": 24.4, "VASP_eV": {"Ar and Zn at 400 eV": 26.57, "Ar_GW and Zn_sv_GW at 900 eV": 25.59}, "error_in_%": {"Ar and Zn at 400 eV": 8.9, "Ar_GW and Zn_sv_GW at 900 eV": 4.9}}, {"distance_Å": 1.4, "all_electrons_eV": 16.55, "VASP_eV": {"Ar and Zn at 400 eV": 17.59, "Ar_GW and Zn_sv_GW at 900 eV": 17.28}, "error_in_%": {"Ar and Zn at 400 eV": 6.3, "Ar_GW and Zn_sv_GW at 900 eV": 4.4}}, {"distance_Å": 1.5, "all_electrons_eV": 11.36, "VASP_eV": {"Ar and Zn at 400 eV": 11.88, "Ar_GW and Zn_sv_GW at 900 eV": 11.69}, "error_in_%": {"Ar and Zn at 400 eV": 4.6, "Ar_GW and Zn_sv_GW at 900 eV": 2.9}}, {"distance_Å": 1.6, "all_electrons_eV": 7.927, "VASP_eV": {"Ar and Zn at 400 eV": 8.21, "Ar_GW and Zn_sv_GW at 900 eV": 8.04}, "error_in_%": {"Ar and Zn at 400 eV": 3.6, "Ar_GW and Zn_sv_GW at 900 eV": 1.4}}, {"distance_Å": 1.8, "all_electrons_eV": 4.07, "VASP_eV": {"Ar and Zn at 400 eV": 4.167, "Ar_GW and Zn_sv_GW at 900 eV": 4.082}, "error_in_%": {"Ar and Zn at 400 eV": 2.4, "Ar_GW and Zn_sv_GW at 900 eV": 0.3}}, {"distance_Å": 2.0, "all_electrons_eV": 2.223, "VASP_eV": {"Ar and Zn at 400 eV": 2.256, "Ar_GW and Zn_sv_GW at 900 eV": 2.224}}]}, "run_times": ["a free atom's levels in PySCF, in r²SCAN and then Hartree–Fock, to choose its frozen core, 2 runs (1 atoms): 3 s each on 16 vCPUs (AMD EPYC).", "all-electron runs of a free atom in PySCF: a search of its configurations in r²SCAN, and then LDA, PBE0, ωB97M-V, Hartree–Fock, MP2 and CCSD(T), 2 runs (1 atoms): 12 to 18 s each on 16 vCPUs (AMD EPYC).", "all-electron runs of the pair at each distance in PySCF: a search of its configurations in r²SCAN, and then LDA, PBE0, ωB97M-V, Hartree–Fock, MP2 and CCSD(T) (2 atoms): 2,249 s on 32 vCPUs (AMD EPYC).", "a search of the pair's configurations, in all-electron Hartree–Fock in PySCF (2 atoms): 141 s on 16 vCPUs (Intel Xeon).", "all-electron r²SCAN single points without spin in PySCF, of the pair and its atoms (2 atoms): 60 s on 16 vCPUs (AMD EPYC)."]}